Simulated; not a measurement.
{"formula": "Ac2SiCl2", "space_group": "P-3m1", "property": "band gap", "method": {"name": "HSE06, without phonons or spin–orbit coupling, but for the values that name the coupling", "program": "dft", "known_error": "In our tests on 150 semiconductors to which it gave 1 to 4 eV, HSE06 missed the measured gap by 0.3 eV on average, and was up to about 1 eV too narrow in ionic ones."}, "notes": ["HSE06's band edges were sought on its k-mesh, at points where the ground state's bands lie at or near their edges, and where its own levels pointed to a narrower gap. So a place that symmetry doesn't fix is usually taken from those bands, and is only rough.", "The change that spin–orbit coupling makes to the gap is from HSE06 made self-consistent with it.", "Coordinates of k are in the reciprocal axes of the conventional cell."], "caution": "The crystal's structure or ground state is in some doubt; see the notes after the results.", "structure": {"cell": {"a": 4.705, "c": 8.183}, "sites": [["Ac", "2d", "1/3", "2/3", 0.2096], ["Si", "1a", 0, 0, 0], ["Cl", "2d", "1/3", "2/3", 0.6167]], "relaxed_in": "r²SCAN+rVV10", "starting_structure": "a calculated one from the Alexandria database"}, "values": {"band_gap_eV": 1.0, "gap_type": "indirect", "valence_top_at": "near k = (0.07, 0, 0.26)", "conduction_bottom_at": "M", "least_direct_gap_eV": 1.07, "least_direct_gap_at": "M", "band_gap_with_spin_orbit_eV": 0.98, "gap_type_with_spin_orbit": "direct, or nearly so", "least_direct_gap_with_spin_orbit_eV": 0.98}, "ground_state": {"method": "r²SCAN+rVV10", "program": "dft", "energy_above_hull_meV_per_atom": 0, "band_gap_eV": 0.78, "band_gap_with_spin_orbit_eV": 0.71, "magnetic_order": "none"}, "notes_on_the_results": {"notes": ["The remaining notes are on the crystal's structure and ground state.", "The crystal's strongest bonds, judged by their lengths, formed layers before its relaxation, and now form a three-dimensional network."]}, "run_times": {"this_property": ["HSE06 single point with band energies, 2 runs (5 atoms, bands at 1 k-point): 11 s (36 k-points) and 18 s (144 k-points) on 16 vCPUs (AMD EPYC).", "HSE06+SOC single point with band energies (5 atoms, 36 k-points, bands at 1 k-point): 3.7 min on 32 vCPUs (Intel Xeon).", "Together these used 2.1 vCPU-hours."]}}